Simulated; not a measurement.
{"formula": "Li2HgBr4", "space_group": "I-4", "property": "band gap", "method": {"name": "HSE06, without phonons or spin–orbit coupling, but for the values that name the coupling", "program": "dft", "known_error": "In our tests on 150 semiconductors to which it gave 1 to 4 eV, HSE06 missed the measured gap by 0.3 eV on average, and was up to about 1 eV too narrow in ionic ones."}, "notes": ["The change that spin–orbit coupling makes to the gap is from HSE06 made self-consistent with it.", "In our tests on 16 gaps under 4 eV, HSE06 with the coupling was 0.2 eV narrower than measured on average, and it can be 1 eV narrower in an ionic crystal."], "caution": "The crystal's structure or ground state is in some doubt; see the notes after the results.", "values": {"band_gap_eV": 3.6, "gap_type": "direct", "valence_top_at": "Γ", "conduction_bottom_at": "Γ", "least_direct_gap_eV": 3.6, "band_gap_with_spin_orbit_eV": 3.43, "least_direct_gap_with_spin_orbit_eV": 3.43}, "structure": {"cell": {"a": 5.794, "c": 11.667}, "sites": [["Li", "2a", 0, 0, 0], ["Li", "2c", 0, 0.5, 0.25], ["Hg", "2b", 0, 0, 0.5], ["Br", "8g", 0.2319, 0.2466, 0.8663]], "relaxed_in": "r²SCAN+rVV10", "starting_structure": "a calculated one from the Open Quantum Materials Database"}, "ground_state": {"method": "r²SCAN+rVV10", "program": "dft", "energy_above_hull_meV_per_atom": 36, "band_gap_eV": 2.83, "band_gap_with_spin_orbit_eV": 2.68, "magnetic_order": "none"}, "notes_on_the_results": {"notes": ["The remaining notes are on the crystal's structure and ground state.", "Another structure of this formula, one built by analogy in space group Pnma, lies 8 meV per atom below the crystal."]}, "run_times": {"this_property": ["HSE06 single point with band energies (7 atoms, 4×4×4 k-mesh, bands at 1 k-point): 12 s on 16 vCPUs (AMD EPYC).", "HSE06 single point (7 atoms, 16 k-points): 4 s on 16 vCPUs (AMD EPYC).", "HSE06+SOC single point (7 atoms, 16 k-points): 13 s on 16 vCPUs (AMD EPYC).", "Together these used 7.7 vCPU-minutes."]}}